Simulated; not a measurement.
{"formula": "KLiCuF6", "space_group": "C2/m", "property": "electric field gradients and quadrupole couplings", "method": {"name": "r²SCAN", "program": "dft", "known_error": "In our tests on 74 crystals, none a known magnet or with a U, 83 quadrupole couplings lay typically 10% from the measured ones, but small ones can be far off, and in four salts with nearly degenerate d orbitals Fe's Mössbauer splittings were mostly 1.6 to 3 times too large."}, "notes": ["The gradients are for atoms at rest. Vzz is the tensor's principal value of largest size. A coupling is the size of eQVzz/h, for the isotope's tabulated quadrupole moment Q (Stone, IAEA, INDC(NDS)-0833, 2021). A site's number counts its element's sites in the structure's order.", "The gradients are those of the magnetic state, whose order, uneven filling of the orbitals or slight distortion can give a site a gradient or an asymmetry that the structure's symmetry forbids. Where it makes a site's atoms differ, the largest is given. An NQR line leaves out the hyperfine field of that order, which would split it.", "The remaining notes are on the crystal's structure and ground state.", "r²SCAN can choose the wrong magnetic order, or give one to a crystal that really has none."], "caution": "The crystal's structure or ground state is in some doubt; see the notes after the results.", "structure": {"cell": {"a": 11.692, "b": 7.242, "c": 6.646, "beta": 124.21}, "sites": [["K", "4i", 0.3519, 0, 0.6216], ["Li", "2a", 0, 0, 0], ["Li", "2c", 0, 0, 0.5], ["Cu", "4e", 0.25, 0.25, 0], ["F", "4i", 0.0807, 0, 0.3235], ["F", "4i", 0.2302, 0, 0.0736], ["F", "8j", 0.0926, 0.3018, 0.9687], ["F", "8j", 0.1583, 0.2001, 0.6816]], "relaxed_in": "r²SCAN", "starting_structure": "a calculated one from the Alexandria database"}, "values": {"sites": {"K": {"Vzz_1e21_V_per_m2": -1.73, "asymmetry": 0.16, "isotope": "39K", "quadrupole_coupling_size_MHz": 2.52, "highest_NQR_line_MHz": 1.27}, "Li1": {"Vzz_1e21_V_per_m2": -0.41, "asymmetry": 0.1, "isotope": "7Li", "quadrupole_coupling_size_MHz": 0.394, "highest_NQR_line_MHz": 0.198}, "Li2": {"Vzz_1e21_V_per_m2": -0.28, "asymmetry": 0.02, "isotope": "7Li", "quadrupole_coupling_size_MHz": 0.274, "highest_NQR_line_MHz": 0.137}, "Cu": {"Vzz_1e21_V_per_m2": -3.52, "asymmetry": 0.05, "Vzz_axis": "towards a neighbouring F", "isotope": "63Cu", "quadrupole_coupling_size_MHz": 18.7, "highest_NQR_line_MHz": 9.37}, "F1": {"Vzz_1e21_V_per_m2": -4.17, "asymmetry": 0.58}, "F2": {"Vzz_1e21_V_per_m2": 20.6, "asymmetry": 0.25}, "F3": {"Vzz_1e21_V_per_m2": 24.1, "asymmetry": 0.05}, "F4": {"Vzz_1e21_V_per_m2": 23.9, "asymmetry": 0.07}}}, "ground_state": {"method": "r²SCAN", "program": "dft", "energy_above_hull_meV_per_atom": 59, "magnetic_order": "antiferromagnetic"}, "notes_on_the_results": {"notes": ["Among the atoms of Cu, Vzz lies along 2 different directions.", "By Löwdin's projections, Cu's d orbitals hold 8.74 electrons, and dxy + dx²−y² − (dxz + dyz)/2 − dz² is −0.20, with z along the axis of Vzz. These counts move charge from anions to cations, so they compare only between sites with like neighbours, and to about 0.03 electron. A positive imbalance makes Vzz more positive, but uneven p orbitals, which aren't counted, often outweigh it.", "The remaining notes are on the crystal's structure and ground state.", "The crystal's relaxation began in space group Imma with 18 atoms in the primitive cell, and didn't keep that symmetry.", "Without a U, the gap in r²SCAN of a compound with moments on an open d shell can be several times too narrow."]}, "run_times": {"this_property": ["r²SCAN single point with electric field gradients (36 atoms, 96 k-points, spin-polarised): 7.0 min on 4 vCPUs (Intel Xeon).", "r²SCAN single point (36 atoms, 96 k-points, spin-polarised): 4.4 min on 4 vCPUs (Intel Xeon).", "Together these used 46 vCPU-minutes."]}}